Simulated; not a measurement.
{"formula": "Ba2Rh3", "space_group": "P-3m1", "property": "one free layer's structure and bands, and the energy to peel it off the crystal", "method": {"name": "r²SCAN+rVV10", "program": "dft", "known_error": "In our tests its exfoliation energies lay within the wide scatter of measurements for three crystals and 35% under the one measurement for a fourth, and of gapless layers only graphene has been compared, whose work function it put 0.3 eV too low."}, "notes": ["The layer's values leave out spin–orbit coupling.", "The layer was relaxed with about 14 Å of vacuum between its images, keeping its symmetry, and wasn't tested for distortions or unstable vibrations. Its cell is converged to about 0.3% by its stress, with any steps made between relaxations in fixed cells.", "The space group and the ground state are the bulk crystal's, as are the sizes of the errors in the later notes, though their warnings about the method hold for the layer too.", "The remaining notes are on the crystal's structure and ground state.", "r²SCAN+rVV10 can give a metal moments that are too large, or that the real one lacks, and can choose the wrong order."], "caution": "Some of these results are doubtful; see the notes after them.", "values": {"exfoliation_energy_meV_per_Å2": 27.6, "exfoliation_energy_meV_per_atom": 95, "layer_band_gap_eV": 0.0, "layer_states_at_fermi_level_per_eV_per_atom": 0.84, "layer_work_function_eV": 2.17, "layer_magnetic_order": "none", "layer_thickness_between_outermost_nuclei_Å": 4.63, "layer_strain_when_freed_percent": 0.4, "layer_spacing_in_the_crystal_Å": 9.09, "shortest_contact_between_layers_Å": 4.92}, "structure": {"free_layer": {"layer_group_in_its_standard_setting": "p-3m1", "cell": {"a": 4.47, "b": 4.47, "gamma": 120.0}, "columns": ["element", "x", "y", "height_Å"], "atoms": [["Ba", 0.3333, 0.6667, -2.317], ["Ba", 0.6667, 0.3333, 2.317], ["Rh", 0.6667, 0.3333, -0.485], ["Rh", 0.0, 0.0, 0.0], ["Rh", 0.3333, 0.6667, 0.485]], "relaxed_in": "r²SCAN+rVV10"}, "bulk_crystal": {"cell": {"a": 4.452, "c": 9.088}, "sites": [["Ba", "2d", "1/3", "2/3", 0.2692], ["Rh", "1a", 0, 0, 0], ["Rh", "2d", "1/3", "2/3", 0.9552]], "relaxed_in": "r²SCAN+rVV10", "starting_structure": "a calculated one from the Alexandria database"}}, "ground_state": {"method": "r²SCAN+rVV10", "program": "dft", "energy_above_hull_meV_per_atom": 67, "magnetic_order": "ferromagnetic"}, "notes_on_the_results": {"notes": ["Those differ slightly, which adds to the error of any difference between the runs, and can by itself fail a check.", "The crystal's moments died in the free layer, and its values are without them. A run can lose moments even where they would lower its energy, so the layer may still be magnetic.", "The shortest contact between the crystal's layers is Ba–Ba, which may be partly a chemical bond, unlike those in the van der Waals crystals of our tests.", "The remaining notes are on the crystal's structure and ground state.", "The crystal lies 67 meV per atom above another structure of this formula, one from OQMD in space group Cmce."]}, "run_times": {"this_property": ["r²SCAN+rVV10 single point, 5 runs (5 atoms, 1,352 k-points, spin-polarised): 17 to 60 s each on 16 vCPUs (AMD EPYC), summing to 2.7 min.", "r²SCAN+rVV10 single point, 2 runs (5 atoms, 169 k-points, cell with vacuum): 12 s and 64 s (spin-polarised) on 4 vCPUs (AMD EPYC).", "r²SCAN+rVV10 relaxation in a fixed cell, 4 runs (5 atoms, 169 k-points, cell with vacuum): from 18 s (3 steps) to 91 s (spin-polarised, 6 steps) on 16 vCPUs (AMD EPYC), summing to 3.6 min.", "r²SCAN+rVV10 single point with band energies (5 atoms, 169 k-points, bands at 111 k-points, cell with vacuum): 13 s on 16 vCPUs (AMD EPYC).", "Together these used 1.8 vCPU-hours."]}}